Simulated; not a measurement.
{"formula": "Cu2MgSiS4", "space_group": "Pmn2_1", "property": "the gap, split-off energies, and Rashba and valley splittings of an insulator", "method": {"name": "a study of the band edges with spin–orbit coupling, starting from the crystal as relaxed in r²SCAN", "program": "dft", "settings": {"functional": "r2SCAN"}, "run_in": "r²SCAN with spin–orbit coupling", "as_run": ["The DFT code calculated the crystal again in r²SCAN with spin–orbit coupling, self-consistently and with no atom moved."], "in_general": "The DFT code finds the band edges self-consistently with spin–orbit coupling, on the ground state's structure. A Rashba or other linear coefficient is half the slope at which the spins' branches part, from where time reversal joins them. In r²SCAN, split-off energies lie typically 5% under the measurements in Carrier and Wei (arXiv:cond-mat/0403409). One giant Rashba splitting matches Sakano's photoemission (arXiv:1205.3005). The gaps are too narrow. The DFT code gives the levels and spins. Our own scripts take their differences and slopes, and take the crystal field out of a split-off energy by Hopfield's model."}, "notes": ["The DFT code calculated the crystal again in r²SCAN with spin–orbit coupling, self-consistently and with no atom moved."], "values": {"band_gap_with_spin–orbit_coupling_in_r²SCAN_in_eV": 2.21, "split-off_energy_of_the_valence_edge_in_r²SCAN_in_eV": null, "spin_splitting_at_the_valence_edge_in_r²SCAN_in_meV": 0, "linear_coefficient_of_the_valence_edge's_spin_splitting_in_r²SCAN_in_eV_Å": 0.12, "share_of_Rashba's_pattern_in_the_valence_edge's_spins_in_r²SCAN_in_%": 60, "share_of_the_valence_edge's_spins_on_one_axis_in_r²SCAN_in_%": 99, "overall_share_of_the_valence_edge's_spins_on_one_axis_in_r²SCAN_in_%": 99, "split-off_energy_of_the_conduction_edge_in_r²SCAN_in_eV": null, "spin_splitting_at_the_conduction_edge_in_r²SCAN_in_meV": 0, "linear_coefficient_of_the_conduction_edge's_spin_splitting_in_r²SCAN_in_eV_Å": 0.01, "share_of_Rashba's_pattern_in_the_conduction_edge's_spins_in_r²SCAN_in_%": 0, "share_of_the_conduction_edge's_spins_on_one_axis_in_r²SCAN_in_%": null, "overall_share_of_the_conduction_edge's_spins_on_one_axis_in_r²SCAN_in_%": null, "valley_splitting_of_the_valence_edge_in_r²SCAN_in_meV": 0}, "structure": {"cell": {"a": 7.543, "b": 6.406, "c": 6.17}, "sites": [["Cu", "4b", 0.2479, 0.1766, 0], ["Mg", "2a", 0, 0.3439, 0.4897], ["Si", "2a", 0, 0.678, 0.9919], ["S", "2a", 0, 0.3587, 0.889], ["S", "2a", 0, 0.6953, 0.3389], ["S", "4b", 0.2284, 0.8379, 0.8691]], "relaxed_in": "r²SCAN", "starting_structure": "a measured one from the Crystallography Open Database"}, "notes_on_the_results": {"notes": ["Band gap with the coupling: 2.21 eV, direct, at Γ, against 2.22 eV without it.", "Without the coupling, neither edge is a threefold level that lies clear of the other bands, so no split-off energy is given.", "Spins at the valence edge: the band's two branches lie within 1 meV of each other. Near Γ they part by 2αk, with a linear coefficient α of 0.12 eV Å along [1 0 0] and next to nothing across it. The spins keep mostly to one axis, along [0 1 0]. Their component along it makes up 99% of their squared length, with each direction of k weighted by its splitting squared. Rashba's pattern makes up 60% of the spins' squared length, with the same weights.", "Spins at the conduction edge: the band's two branches lie within 1 meV of each other. Near Γ they have no splitting that is linear in k, or one with a coefficient under 0.05 eV Å. The fit gives about 0.012, which is too small for this tool to resolve."]}, "run_times": {"this_calculation": ["r²SCAN+SOC single point with band energies (16 atoms, 36 k-points, with a search for the band edges over many further k-points): 55 s on 16 vCPUs (AMD EPYC)."]}}